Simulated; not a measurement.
{"material": "amorphous SiO₂/largely crystalline HfO₂ with an oxide layer of 75% Na and 25% Ta", "family": "dipole layers between amorphous silica and largely crystalline hafnia", "design": {"dopant": "Na", "codopant": "Ta", "share": 25}, "added_cations_1e14_per_cm2": {"Na": 5.44, "Ta": 1.81}, "method": "Learned potentials made this structure. NEP89 quenched the two films, and PET-MAD relaxed them, and then, with every mass set to 25 u, melted the middle of the stack at 5000 K, held it at 3200 K for 4.5 ps, cooled it to 1400 K in 9 ps and then to 100 K, and relaxed it. r²SCAN at 500 eV (PAW, Γ point, dipole correction) then relaxed it for up to 12 steps, towards 0.12 eV/Å. Atoms tagged 0 stayed where the potentials put them, and those tagged 2 moved as one body. The undoped stacks' and crystalline oxides' values were calculated beforehand in the DFT code, with the same PAW files. A threshold shift is the vacuum step of a blank, which is the same stack with a layer of HfO₂, less this stack's.", "check_against_measurements": "This method missed its check: for six elements, differences between mean shifts were 0.32 V off, where 0.25 was allowed and predicting no change gives 0.44. That supports a large change's direction, and not its size. The other quantities are unchecked. No measured shift was compared for Na.", "limits": "There is no silicon channel, gate metal or fixed charge, and the layer was put at the interface by hand. The potentials have no explicit long-range electrostatics. PET-MAD's energies favour large dipoles more than r²SCAN's do, so it probably exaggerates differences between layers. The slab's free faces can set its gap. The melt's height is fixed by an assumed volume for each oxide, which the added thickness mostly repeats.", "note": "This is one small glass. Its step scatters from glass to glass by 0.6 to 1.2 V, depending on the layer, so only the mean of many is a prediction. A state's shares are as the DFT code divides it among the atoms, and another division would give other shares.", "zero_of_the_shifts": "The blank only adds HfO₂ to HfO₂, which should shift nothing, yet its vacuum step lies 0.26 ± 0.05 V from that of the stack with no layer, for an unknown cause. So the zero of these shifts is unsure by about that much, and those from the blank were mostly more negative than the measured ones.", "threshold_shift_of_all_cells_V": {"mean": -1.334, "standard_error": 0.088, "cells": 127, "mean_from_the_stack_with_no_layer": -1.066}, "r2SCAN": {"vacuum_step_hafnia_less_silica_eV": 0.036, "slab_gap_eV": 3.41, "highest_filled_state_shares": {"Si": 0.0, "O": 0.95, "Hf": 0.05, "Na": 0.0, "Ta": 0.0}, "lowest_empty_state_shares": {"Si": 0.02, "O": 0.38, "Hf": 0.12, "Na": 0.01, "Ta": 0.47}, "threshold_shift_V": -1.409, "largest_force_left_eV_per_angstrom": 0.098, "dopants": {"Na": {"effective_coordination_number": 3.53, "oxygen_bond_angstrom": 2.356, "share_of_its_oxygens_on_Si": 0.74, "share_of_its_oxygens_on_Hf": 0.43}, "Ta": {"effective_coordination_number": 4.65, "oxygen_bond_angstrom": 1.924, "share_of_its_oxygens_on_Si": 0.55, "share_of_its_oxygens_on_Hf": 0.64}}, "Si_O_Si_bridges": 43, "oxygens_on_one_Si": 11, "O_O_bonds": 0}, "structure_from_the_learned_potentials": {"cell_angstrom": [10.5, 10.5, 29.0], "elements": "Si Si Si O Si O Si O O O O Si Si Si Si O O Si O Si Si O O Si O Si O O Si O O Si O Si O Si Si O Si Si Si O O O O O O O O Si O O O O Si O O O O O O O O O O O O O O O O O O Hf Hf O O O O O O O O O Hf O O O O O O O O Hf O O O Hf O Hf O O Hf O Hf Hf Hf O O O Hf O O Hf Hf O O Hf O O Hf Hf O O O Hf Hf O O Hf Hf O Hf O O O O Hf Hf O O Hf O O O O Na O Na O Na O Ta Na O Na Na Ta O O", "tags": "1011110001110111010111011010011010000100011100000101010010010000010101112111121121112221222121112212112211222222221122221121211112112121121212211111111111111111", "positions_angstrom": [[4.705, 6.791, 13.877], [4.583, 10.281, 6.404], [5.44, 6.061, 11.197], [2.769, 8.862, 11.606], [9.188, 8.884, 13.196], [8.416, 3.753, 10.344], [7.96, 3.932, 8.79], [3.571, 0.845, 5.647], [2.392, 4.998, 7.909], [4.334, 0.265, 12.254], [5.777, 7.043, 9.919], [8.17, 6.989, 11.93], [2.43, 1.911, 6.163], [4.982, 1.492, 13.11], [4.448, 3.21, 10.692], [2.971, 0.514, 10.032], [4.439, 0.126, 8.007], [2.929, 10.456, 11.536], [9.932, 1.533, 7.663], [8.852, 2.396, 11.112], [0.275, 1.131, 12.586], [4.334, 6.401, 12.3], [4.771, 2.489, 9.185], [1.858, 7.563, 11.341], [5.161, 4.658, 10.511], [3.667, 1.329, 8.809], [2.717, 6.671, 10.215], [2.744, 3.464, 5.735], [8.448, 7.494, 6.961], [8.111, 8.632, 11.822], [6.344, 0.743, 13.705], [3.612, 7.319, 6.692], [3.28, 7.215, 14.594], [7.721, 10.218, 6.223], [0.664, 5.128, 6.043], [2.115, 6.365, 8.74], [6.062, 6.389, 8.43], [8.071, 2.43, 12.513], [2.249, 4.91, 6.284], [8.604, 1.15, 8.516], [9.87, 1.815, 6.059], [2.94, 3.17, 11.048], [0.494, 8.14, 10.553], [8.931, 6.509, 10.574], [9.361, 3.34, 5.722], [0.924, 1.578, 5.594], [7.606, 2.42, 8.332], [9.434, 7.773, 8.239], [8.337, 8.736, 5.921], [10.052, 7.183, 9.615], [4.711, 6.505, 7.57], [5.383, 2.577, 11.948], [7.852, 10.403, 7.836], [10.407, 1.666, 14.058], [9.651, 4.77, 6.465], [9.295, 4.494, 8.038], [0.565, 6.046, 9.122], [6.132, 10.405, 5.878], [3.072, 6.178, 5.635], [8.898, 7.088, 13.381], [4.128, 8.732, 6.105], [7.008, 7.414, 7.655], [8.808, 6.131, 6.131], [6.715, 4.896, 8.42], [2.352, 7.602, 7.701], [9.585, 10.474, 12.483], [8.712, 0.802, 5.48], [1.462, 6.712, 12.651], [2.51, 1.845, 7.791], [8.657, 1.055, 10.136], [6.876, 6.024, 12.002], [10.45, 2.308, 11.479], [8.677, 1.724, 23.447], [3.338, 6.729, 19.325], [5.443, 8.758, 17.874], [1.467, 10.213, 18.77], [4.375, 3.005, 17.372], [8.647, 3.474, 21.493], [8.191, 9.577, 14.385], [10.209, 3.556, 17.792], [0.992, 8.71, 23.52], [4.203, 10.481, 17.737], [4.656, 1.678, 19.907], [2.355, 4.875, 18.599], [4.801, 5.212, 21.977], [8.68, 8.716, 23.456], [8.644, 10.463, 21.501], [5.577, 8.177, 13.555], [5.921, 3.465, 21.68], [3.431, 1.716, 23.459], [8.65, 6.974, 21.491], [6.535, 10.391, 16.699], [0.677, 6.968, 21.691], [0.64, 1.66, 18.203], [8.106, 2.051, 15.722], [10.043, 5.332, 19.773], [3.432, 8.707, 23.447], [7.391, 6.965, 23.073], [2.242, 2.06, 19.295], [10.057, 5.22, 21.978], [9.539, 7.026, 17.628], [4.222, 8.74, 19.743], [7.385, 3.469, 23.073], [3.398, 6.945, 21.499], [8.394, 7.002, 19.385], [0.264, 8.771, 18.072], [10.057, 8.715, 21.99], [3.391, 10.469, 21.502], [3.392, 3.456, 21.493], [3.43, 5.203, 23.453], [10.058, 1.717, 21.985], [0.99, 1.718, 23.515], [0.988, 5.218, 23.511], [7.388, 10.467, 23.081], [8.393, 1.172, 14.035], [6.229, 8.026, 16.09], [0.669, 3.467, 21.694], [2.142, 10.463, 23.09], [6.242, 8.713, 23.505], [0.67, 10.465, 21.707], [8.715, 3.621, 19.378], [3.77, 3.413, 19.249], [6.236, 5.216, 23.502], [1.523, 7.256, 18.604], [8.678, 5.224, 23.444], [0.546, 5.473, 17.917], [3.285, 0.187, 19.482], [7.576, 5.232, 18.957], [7.401, 2.368, 18.603], [2.14, 6.959, 23.084], [7.953, 1.024, 17.368], [1.923, 1.532, 16.529], [4.8, 1.717, 21.983], [7.025, 8.344, 18.914], [6.238, 1.722, 23.506], [9.939, 1.895, 19.808], [0.194, 8.704, 13.839], [4.808, 8.711, 21.98], [3.83, 1.439, 16.261], [5.916, 10.466, 21.696], [9.786, 0.155, 17.407], [2.141, 3.463, 23.082], [5.923, 6.962, 21.682], [4.592, 5.184, 19.863], [0.81, 5.899, 15.754], [4.344, 10.111, 15.193], [1.37, 4.428, 11.702], [5.511, 5.652, 14.604], [5.199, 5.172, 16.753], [9.83, 8.532, 19.808], [8.166, 6.854, 15.668], [1.227, 8.528, 16.156], [6.02, 9.449, 14.883], [0.996, 0.019, 15.2], [4.222, 2.146, 14.355], [6.536, 9.624, 10.504], [6.544, 4.122, 13.373], [1.39, 7.326, 14.727], [1.758, 0.592, 12.446], [4.393, 7.079, 17.735]]}, "structure_after_r2SCAN": {"cell_angstrom": [10.5, 10.5, 29.0], "elements": "Si Si Si O Si O Si O O O O Si Si Si Si O O Si O Si Si O O Si O Si O O Si O O Si O Si O Si Si O Si Si Si O O O O O O O O Si O O O O Si O O O O O O O O O O O O O O O O O O Hf Hf O O O O O O O O O Hf O O O O O O O O Hf O O O Hf O Hf O O Hf O Hf Hf Hf O O O Hf O O Hf Hf O O Hf O O Hf Hf O O O Hf Hf O O Hf Hf O Hf O O O O Hf Hf O O Hf O O O O Na O Na O Na O Ta Na O Na Na Ta O O", "tags": "1011110001110111010111011010011010000100011100000101010010010000010101112111121121112221222121112212112211222222221122221121211112112121121212211111111111111111", "positions_angstrom": [[4.856, 6.884, 13.876], [4.583, 10.281, 6.404], [5.578, 6.019, 11.239], [2.861, 8.88, 11.548], [9.35, 8.956, 13.156], [8.441, 3.783, 10.334], [7.96, 3.932, 8.79], [3.571, 0.845, 5.647], [2.392, 4.998, 7.909], [4.4, 0.232, 12.304], [5.812, 6.994, 9.94], [8.302, 7.014, 11.977], [2.43, 1.911, 6.163], [5.231, 1.44, 13.029], [4.584, 3.146, 10.722], [2.995, 0.547, 10.054], [4.439, 0.126, 8.007], [3.0, 10.478, 11.548], [9.932, 1.533, 7.663], [8.949, 2.448, 11.089], [0.38, 1.192, 12.53], [4.473, 6.449, 12.31], [4.771, 2.489, 9.185], [1.927, 7.584, 11.308], [5.296, 4.599, 10.61], [3.667, 1.329, 8.809], [2.756, 6.655, 10.198], [2.744, 3.464, 5.735], [8.448, 7.494, 6.961], [8.23, 8.657, 11.848], [6.585, 0.63, 13.516], [3.612, 7.319, 6.692], [3.446, 7.392, 14.539], [7.721, 10.218, 6.223], [0.664, 5.128, 6.043], [2.115, 6.365, 8.74], [6.062, 6.389, 8.43], [8.235, 2.508, 12.529], [2.249, 4.91, 6.284], [8.604, 1.15, 8.516], [9.87, 1.815, 6.059], [3.124, 3.111, 11.247], [0.564, 8.158, 10.519], [9.0, 6.531, 10.594], [9.361, 3.34, 5.722], [0.924, 1.578, 5.594], [7.606, 2.42, 8.332], [9.434, 7.773, 8.239], [8.337, 8.736, 5.921], [10.084, 7.206, 9.607], [4.711, 6.505, 7.57], [5.632, 2.402, 11.78], [7.852, 10.403, 7.836], [10.556, 1.732, 14.015], [9.651, 4.77, 6.465], [9.295, 4.494, 8.038], [0.572, 6.059, 9.101], [6.132, 10.405, 5.878], [3.072, 6.178, 5.635], [9.081, 7.136, 13.395], [4.128, 8.732, 6.105], [7.008, 7.414, 7.655], [8.808, 6.131, 6.131], [6.715, 4.896, 8.42], [2.352, 7.602, 7.701], [9.7, 10.541, 12.42], [8.712, 0.802, 5.48], [1.592, 6.746, 12.633], [2.51, 1.845, 7.791], [8.759, 1.115, 10.125], [7.0, 6.055, 12.058], [10.565, 2.367, 11.429], [9.003, 2.061, 23.369], [3.606, 7.042, 19.272], [5.726, 9.04, 17.872], [1.784, 10.531, 18.651], [4.706, 3.314, 17.298], [8.973, 3.812, 21.415], [8.427, 9.631, 14.399], [10.512, 3.862, 17.713], [1.318, 9.047, 23.442], [4.571, 10.835, 17.716], [4.957, 2.018, 19.832], [2.644, 5.199, 18.548], [5.127, 5.549, 21.899], [9.006, 9.053, 23.378], [8.97, 10.8, 21.423], [5.758, 8.251, 13.538], [6.247, 3.802, 21.602], [3.757, 2.053, 23.381], [8.976, 7.311, 21.413], [6.9, 10.515, 16.652], [1.003, 7.305, 21.613], [0.948, 1.974, 18.103], [8.185, 2.257, 15.62], [10.334, 5.647, 19.705], [3.758, 9.044, 23.369], [7.717, 7.302, 22.995], [2.547, 2.383, 19.193], [10.383, 5.557, 21.9], [9.835, 7.347, 17.576], [4.524, 9.067, 19.676], [7.711, 3.807, 22.995], [3.724, 7.282, 21.421], [8.705, 7.304, 19.326], [0.55, 9.093, 17.997], [10.383, 9.052, 21.912], [3.717, 10.806, 21.424], [3.718, 3.793, 21.415], [3.756, 5.54, 23.375], [10.383, 2.054, 21.907], [1.316, 2.055, 23.437], [1.313, 5.555, 23.433], [7.714, 10.804, 23.003], [8.562, 1.249, 14.023], [6.536, 8.107, 16.112], [0.995, 3.804, 21.616], [2.468, 10.8, 23.012], [6.567, 9.05, 23.427], [0.996, 10.802, 21.629], [9.029, 3.92, 19.297], [4.073, 3.741, 19.174], [6.562, 5.553, 23.424], [1.808, 7.581, 18.531], [9.003, 5.561, 23.366], [0.84, 5.788, 17.874], [3.578, 0.531, 19.424], [7.904, 5.534, 18.799], [7.717, 2.649, 18.537], [2.466, 7.296, 23.006], [8.219, 1.283, 17.313], [2.286, 1.813, 16.424], [5.126, 2.054, 21.905], [7.293, 8.616, 18.918], [6.564, 2.06, 23.428], [10.273, 2.217, 19.719], [0.389, 8.803, 13.702], [5.134, 9.048, 21.902], [4.192, 1.722, 16.231], [6.242, 10.803, 21.618], [10.074, 0.495, 17.299], [2.467, 3.8, 23.004], [6.249, 7.299, 21.604], [4.904, 5.512, 19.771], [0.981, 6.092, 15.716], [4.679, 10.26, 15.247], [1.653, 4.462, 11.983], [5.612, 5.753, 14.655], [5.726, 5.544, 16.906], [10.124, 8.869, 19.72], [8.529, 6.975, 15.689], [1.435, 8.761, 16.038], [6.304, 9.489, 14.898], [1.447, 0.256, 15.062], [4.67, 2.276, 14.272], [6.098, 9.335, 11.395], [6.503, 4.061, 13.584], [1.561, 7.497, 14.67], [1.858, 0.614, 12.478], [4.629, 7.405, 17.678]]}, "run_times": ["melt and quench of 2 cells with the learned potential PET-MAD, 64 runs (160 atoms): 1,994 to 6,026 s each on 4 vCPUs (AMD EPYC, Intel Xeon).", "r²SCAN relaxation, 127 runs (160 atoms): 106 to 1,113 s each on 16 vCPUs (AMD EPYC, Intel Xeon).", "HSE06 single point, 4 runs (160 atoms): 590 to 739 s each on 16 vCPUs (AMD EPYC, Intel Xeon)."]}